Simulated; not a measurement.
{"formula": "AgHg2InS4", "space_group": "Cm", "property": "Seebeck coefficient against doping and temperature", "of": {"carriers": "electrons"}, "method": {"name": "Boltzmann equation at a constant relaxation time, on HSE06's bands with spin–orbit coupling, as our own script fitted them to its levels and r²SCAN's", "program": "The DFT code and BoltzTraP2 26.3.1", "known_error": "In our tests on five undoped semimetals at 300 K, it had the wrong sign in two, and missed the measured coefficients by 8 to 79 μV/K, while it gave another, Fe₂VAl, a false gap of about 1 eV. In later tests with the DFT code on ScAs and WSi₂, whose bands overlap by over 1 eV, it had the right signs, and missed their small coefficients by up to 7 μV/K. In our tests on 16 doped crystals with gaps under 1 eV in r²SCAN, it missed 66 measured coefficients by 20 μV/K in the median, and nine in ten by under 70."}, "notes": ["BoltzTraP2 interpolated the bands from 372 k-points that symmetry leaves distinct, and misses further points near the edges by about 1 meV.", "Each mass is that of one parabolic band with as many electrons and the same conductivity or Seebeck coefficient. Those are of the electrons alone, and count the undoped crystal's own among them.", "The values without an axis are for grains of all orientations side by side. In so low a symmetry the axes are the conductivity's principal ones, which are found anew at each doping and temperature.", "While one sign of carrier conducts, the coefficient depends on how the relaxation time changes with energy, and not on its length. The second set of values has scattering in proportion to the density of states, which in doped crystals missed measurements by more, nearly always falling short, and sometimes had the wrong sign.", "The highest power factor is sought among the dopings of 10¹⁷ to 10²¹ per cm³ that give the coefficient the carriers' own sign, and leave the Fermi level within 0.5 eV of the gap.", "Doping only moves the Fermi level in the static crystal's bands, which is crude at 10²¹ per cm³. Phonon drag and polarons are left out, and whether the crystal can be so doped or so heated isn't calculated.", "The remaining notes are on the crystal's structure and ground state.", "r²SCAN+rVV10 puts Cu's and Ag's filled d levels too high, so such a compound's gap is typically 0.6 to 1.1 eV too narrow, and can close."], "caution": "Some of these results are doubtful; see the notes after them.", "values": {"net_doping_per_cm3": [1e+18, 1e+19, 1e+20, 1e+21], "seebeck_coefficient_microvolt_per_K": {"300 K": [-217, -72, -22, null], "600 K": [-307, -135, -45, null], "900 K": [-333, -184, -67, null]}, "seebeck_coefficient_with_scattering_by_density_of_states_microvolt_per_K": {"300 K": [-166, -35, -4, null], "600 K": [-247, -80, -9, null], "900 K": [-287, -119, -17, null]}, "seebeck_coefficient_by_axis_microvolt_per_K": {"best conducting": {"300 K": [-217, -71, -23, null], "600 K": [-305, -136, -45, null], "900 K": [-305, -185, -67, null]}, "second": {"300 K": [-216, -73, -22, null], "600 K": [-307, -133, -44, null], "900 K": [-349, -181, -66, null]}, "third": {"300 K": [-218, -73, -22, null], "600 K": [-308, -136, -45, null], "900 K": [-347, -185, -67, null]}}, "conductivity_over_relaxation_time_1e18_per_ohm_m_s": {"300 K": [0.23, 2.0, 13, null], "600 K": [0.21, 1.9, 13, null], "900 K": [0.22, 1.8, 12, null]}, "conductivity_over_relaxation_time_by_axis_1e18_per_ohm_m_s": {"best conducting": {"300 K": [0.24, 2.1, 13, null], "600 K": [0.22, 2.0, 13, null], "900 K": [0.23, 1.8, 13, null]}, "second": {"300 K": [0.24, 2.1, 13, null], "600 K": [0.22, 1.9, 13, null], "900 K": [0.23, 1.8, 12, null]}, "third": {"300 K": [0.22, 1.9, 12, null], "600 K": [0.2, 1.8, 12, null], "900 K": [0.21, 1.7, 12, null]}}, "undoped_seebeck_coefficient_microvolt_per_K": {"600 K": -429, "900 K": -296}, "undoped_seebeck_coefficient_with_scattering_by_density_of_states_microvolt_per_K": {"600 K": -563, "900 K": -367}, "undoped_seebeck_coefficient_by_axis_microvolt_per_K": {"best conducting": {"600 K": -231, "900 K": -155}, "second": {"600 K": -578, "900 K": -398}, "third": {"600 K": -548, "900 K": -380}}, "undoped_conductivity_over_relaxation_time_1e18_per_ohm_m_s": {"600 K": 0.0055, "900 K": 0.092}, "undoped_conductivity_over_relaxation_time_by_axis_1e18_per_ohm_m_s": {"best conducting": {"600 K": 0.0066, "900 K": 0.11}, "second": {"600 K": 0.0051, "900 K": 0.087}, "third": {"600 K": 0.0047, "900 K": 0.081}}, "undoped_carriers_of_each_sign_per_cm3": {"600 K": 2.2e+16, "900 K": 4.3e+17}, "fermi_level_above_the_conduction_band_bottom_eV": {"300 K": [0.01, 0.14, 0.49, null], "600 K": [-0.05, 0.12, 0.48, null], "900 K": [-0.12, 0.08, 0.46, null]}, "conductivity_mass_in_electron_masses": {"300 K": [0.12, 0.14, 0.22, null], "600 K": [0.13, 0.15, 0.22, null], "900 K": [0.15, 0.16, 0.23, null]}, "seebeck_mass_in_electron_masses": {"300 K": [0.11, 0.12, 0.16, null], "600 K": [0.12, 0.12, 0.16, null], "900 K": [0.12, 0.13, 0.16, null]}, "highest_power_factor_over_relaxation_time_1e10_W_per_m_K2_s": {"300 K": 1.3, "600 K": 3.5, "900 K": 6.4}, "doping_at_that_power_factor_per_cm3": {"300 K": 3e+18, "600 K": 1e+19, "900 K": 2e+19}, "seebeck_coefficient_at_that_power_factor_microvolt_per_K": {"300 K": -142, "600 K": -133, "900 K": -128}, "gap_of_these_bands_eV": 0.68}, "structure": {"cell": {"a": 15.122, "b": 4.122, "c": 7.157, "beta": 116.71}, "sites": [["Ag", "2a", 0, 0, 0], ["Hg", "2a", 0.2372, 0, 0.8821], ["Hg", "2a", 0.75, 0, 0.4318], ["In", "2a", 0.4938, 0, 0.464], ["S", "2a", 0.0462, 0, 0.6952], ["S", "2a", 0.3098, 0, 0.2952], ["S", "2a", 0.5638, 0, 0.2175], ["S", "2a", 0.8135, 0, 0.818]], "relaxed_in": "r²SCAN+rVV10", "starting_structure": "a calculated one, made by putting other elements into a structure from the Materials Project or the Crystallography Open Database and relaxing it with the learned potential PET-OMat"}, "ground_state": {"method": "r²SCAN+rVV10", "program": "dft", "energy_above_hull_meV_per_atom": 42, "magnetic_order": "none"}, "notes_on_the_results": {"notes": ["The bands are r²SCAN's, corrected by a fit to HSE06's own levels at 42 k-points. Near the edges the fit misses a point that is left out of it by about 3 meV, on average.", "The bands have a gap of 0.68 eV, against a gap of 0.07 eV in r²SCAN with spin–orbit coupling. HSE06 was made self-consistent on a thin k-mesh, which can widen a narrow gap by about 0.05 eV.", "Within 0.3 eV of their bottom, the conduction bands have minima at Γ (one valley).", "If the real crystal has a gap, even HSE06 may leave it too narrow or closed, since the structure was relaxed without one, which can move the bonds that set it.", "The undoped crystal's own electrons and holes change the coefficient by 10 μV/K or more up to 10¹⁸ per cm³ at 900 K, and the second set's often at heavier doping and lower temperature too. Those values hang on the gap, and on giving electrons and holes the same relaxation time.", "The undoped values hang on the gap, and the coefficient above all on the assumption that electrons and holes have the same relaxation time. At 600 K they hold only for a perfect crystal, since a real one's defects can outnumber so few carriers. At 300 K the gap is too wide for the sums to give them.", "A null Seebeck coefficient at one doping is where the Fermi level would lie over 0.5 eV beyond the gap, which wasn't calculated."]}, "run_times": {"this_property": ["r²SCAN single point, 2 runs (8 atoms): 7 s (48 k-points) and 52 s (480 k-points) on 4 vCPUs (Intel Xeon).", "r²SCAN single point with band energies, 2 runs (8 atoms, 240 k-points): 39 s (bands at 5 k-points) and 75 s (bands at 296 k-points) on 4 vCPUs (Intel Xeon).", "r²SCAN+SOC single point with band energies, 6 runs (8 atoms, 288 k-points): from 25 s (bands at 53 k-points) to 50 s (bands at 136 k-points) on 16 vCPUs (AMD EPYC), summing to 3.9 min.", "Gaussian-process model of a hybrid's correction to the bands, 3 runs: 2 to 3 s each on 4 vCPUs (AMD EPYC), summing to 7 s.", "HSE06+SOC single point with band energies, 2 runs (8 atoms, 30 k-points, light settings): 2.0 min (bands at 12 k-points) and 2.3 min (bands at 18 k-points) on 16 vCPUs (AMD EPYC).", "BoltzTraP2, band interpolation and Boltzmann transport (8 atoms, 12 bands, 372 irreducible k-points): 18 s on 4 vCPUs (AMD EPYC).", "BoltzTraP2, band interpolation and search for valleys (8 atoms, 12 bands, 372 irreducible k-points): 15 s on 4 vCPUs (AMD EPYC).", "Together these used 2.4 vCPU-hours."]}}